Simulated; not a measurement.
{"formula": "Sr2Ca2Sb2S", "space_group": "I4/mmm", "property": "band gap under pressure", "method": {"name": "r²SCAN+rVV10, from cells of slightly less and more volume with the shape and atoms relaxed, at 0 K", "program": "dft", "known_error": "In our tests of r²SCAN on nine mostly stiff crystals without moments, the gap's dE/d ln V was on average 1.0 eV from the measured one and its dE/dP 7 meV per GPa, though a soft crystal's error per GPa can be many times that."}, "notes": ["The slopes leave out spin–orbit coupling, which can change them.", "The remaining notes are on the crystal's structure and ground state.", "Without spin–orbit coupling, a narrow gap in r²SCAN+rVV10 of a compound of Sb, Te, Hg or Tl can be too wide as well as too narrow.", "With spin–orbit coupling a gap in r²SCAN+rVV10 is usually too narrow, so it needn't be nearer the real one than the gap without."], "structure": {"cell": {"a": 5.161, "c": 17.11}, "sites": [["Sr", "4e", 0, 0, 0.1751], ["Ca", "4c", 0, 0.5, 0], ["Sb", "4e", 0, 0, 0.3691], ["S", "2a", 0, 0, 0]], "relaxed_in": "r²SCAN+rVV10", "starting_structure": "a calculated one from the Alexandria database"}, "values": {"gap_slope_with_pressure_meV_per_GPa": -34.4, "gap_slope_with_log_volume_eV": 1.44, "least_direct_gap_slope_with_log_volume_eV": 1.23, "hydrostatic_bulk_modulus_GPa": 41.9}, "ground_state": {"method": "r²SCAN+rVV10", "program": "dft", "energy_above_hull_meV_per_atom": 22, "band_gap_eV": 1.13, "band_gap_with_spin_orbit_eV": 1.01, "magnetic_order": "none"}, "notes_on_the_results": {"notes": ["With 2% less and more volume (steps of 0.02 in ln V), and the shape and atoms relaxed, the pressure changes by +0.87 and −0.80 GPa, which is a bulk modulus of 41.9 GPa. Each 1% of volume changes a by 0.33% and c by 0.33%.", "The r²SCAN+rVV10 gap changes by −30 meV when squeezed and by +28 meV when stretched, so dE/d ln V is 1.44 eV and dE/dP is −34.4 meV per GPa.", "The least direct gap changes by −26 meV when squeezed and by +23 meV when stretched, so its dE/d ln V is 1.23 eV and its dE/dP is −29.4 meV per GPa."]}, "run_times": {"this_property": ["r²SCAN+rVV10 relaxation in a fixed cell, 5 runs (7 atoms, 147 k-points): from 9 s (1 step) to 22 s (4 steps) on 4 vCPUs (AMD EPYC), summing to 78 s.", "r²SCAN+rVV10 single point with band energies, 3 runs (7 atoms, bands at 30 k-points): from 10 s (75 k-points) to 11 s (36 k-points) on 4 vCPUs (AMD EPYC), summing to 32 s.", "Together these used 7.3 vCPU-minutes."]}}